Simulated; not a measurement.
{"formula": "Ca2Pt4SnGe3", "space_group": "P-4m2", "property": "Mössbauer parameters", "of": {"nucleus": "119Sn"}, "method": {"name": "r²SCAN", "program": "dft", "known_error": "In our tests its isomer shifts missed 27 measured ones by 0.12 mm/s on average, and its splittings were typically a quarter off, and too large for tin(II)."}, "notes": ["The parameters are for atoms at rest. Velocities are for the γ ray of 23.87 keV. The splitting has the sign of eQVzz, for the excited level's tabulated quadrupole moment Q of −132 mb (Stone, IAEA, INDC(NDS)-0833, 2021).", "The isomer shift is against CaSnO₃ or SnO₂, from the density at the nucleus by a straight line that is fitted to the measured shifts of 27 sites. How well it ranks similar crystals hasn't been tested.", "Spin–orbit coupling is left out, which can move the gradients at and beside Pt and Sn. In our tests it moved some heavy elements' by next to nothing, and Bi's in Bi₂Se₃ by over half."], "values": {"sites": {"Sn": {"isomer_shift_mm_per_s": 1.64, "quadrupole_splitting_mm_per_s": 1.1, "Vzz_1e21_V_per_m2": -13.2, "asymmetry": 0, "Vzz_axis": "along c"}}}, "structure": {"cell": {"a": 4.308, "c": 10.531}, "sites": [["Ca", "2g", 0, 0.5, 0.2413], ["Pt", "1a", 0, 0, 0], ["Pt", "1b", 0.5, 0.5, 0], ["Pt", "2g", 0, 0.5, 0.6432], ["Sn", "1c", 0.5, 0.5, 0.5], ["Ge", "1d", 0, 0, 0.5], ["Ge", "2g", 0, 0.5, 0.8743]], "relaxed_in": "r²SCAN", "starting_structure": "a calculated one from the Alexandria database"}, "ground_state": {"method": "r²SCAN", "program": "dft", "energy_above_hull_meV_per_atom": 35, "magnetic_order": "none"}, "notes_on_the_results": {"notes": ["By Löwdin's projections, Sn's valence shell holds 1.37 s and 2.74 p electrons, of which the p orbital along the axis of Vzz holds 1.08 electrons, and the two across it 0.83 each on average. These counts move charge from anions to cations, so they compare only between sites with like neighbours, and to about 0.03 electron. In our tests such counts followed large changes of a gradient, but not always those of about 10%. In a few test crystals an s electron was worth about +3.6 mm/s of shift, and a p electron −0.4."]}, "run_times": {"this_property": ["r²SCAN single point with electric field gradients (10 atoms, 1,960 k-points): 25 s on 16 vCPUs (AMD EPYC).", "r²SCAN single point with electric field gradients (10 atoms, 968 k-points): 49 s on 4 vCPUs (AMD EPYC).", "r²SCAN single point (10 atoms, 432 k-points): 35 s on 4 vCPUs (AMD EPYC).", "Together these used 12 vCPU-minutes."]}}